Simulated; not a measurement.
{"formula": "NdB3O6", "space_group": "C2/c", "property": "electronic permittivity and Born charges", "method": {"name": "HSE06 perturbation theory, with the ions held, on the structure from r²SCAN", "program": "our DFT code", "known_error": "In our tests of HSE06 on 19 crystals without moments, the electronic permittivity was typically 2% from the measured one, and at worst 35% too low, but no tested crystal had 4f in the core."}, "notes": ["The indices and the reflectance, at normal incidence, hold well below the gap and above the vibrations, and the polarisability is by Clausius and Mossotti's relation. A single permittivity is a mean over directions, and the single index and the reflectance follow from the mean electronic permittivity. The principal indices are listed lowest first, and the birefringence is their spread.", "Tensors have x along a and y in the plane of a and b, and a Born tensor is that of the atom at its site's listed position, with a row for each direction of the field. An element's sites are numbered in the structure's order.", "The structure's stability wasn't tested in HSE06.", "The remaining notes are on the crystal's structure and ground state.", "A real form can lie above another if it is made at high pressure or temperature. DFT can also misrank two forms, as r²SCAN puts rutile above anatase, and hcp Co above bcc.", "Nd is calculated as trivalent, with its 4f electrons held in the core, so their moment and levels are left out. Its PAW file is pslibrary's, regenerated with an added f projector that was set by agreement with VASP.", "The gap in r²SCAN is usually too narrow, but the 4f levels that are left out, above all Pr's and Tb's, can really lie inside a wide gap, and make the real one narrower still."], "caution": "The crystal's structure or ground state is in some doubt; see the notes after the results.", "structure": {"cell": {"a": 9.8, "b": 8.102, "c": 6.37, "beta": 126.56}, "sites": [["Nd", "4e", 0, 0.1984, 0.25], ["B", "4e", 0, 0.7791, 0.25], ["B", "8f", 0.2254, 0.433, 0.0839], ["O", "8f", 0.1022, 0.3123, 0.9926], ["O", "8f", 0.1056, 0.1118, 0.712], ["O", "8f", 0.2006, 0.4121, 0.5009]], "relaxed_in": "r²SCAN", "starting_structure": "a measured one from the Crystallography Open Database"}, "values": {"electronic_permittivity": 3.04, "refractive_index": 1.74, "principal_refractive_indices": [1.686, 1.765, 1.779], "birefringence": 0.094, "reflectance_below_the_gap": 0.074, "electronic_polarisability_Å3_per_formula_unit": 9.82, "electronic_permittivity_tensor": [[2.97, 0, 0.14], [0, 3.17, 0], [0.14, 0, 2.99]], "born_charges_e": [{"site": "Nd", "mean": 4.01, "tensor": [[3.97, 0, 0.14], [0, 3.99, 0], [0.15, 0, 4.08]]}, {"site": "B1", "mean": 2.61, "tensor": [[2.55, 0, 0.16], [0, 2.56, 0], [0.13, 0, 2.72]]}, {"site": "B2", "mean": 2.32, "tensor": [[1.98, 0.48, 0.81], [0.46, 3.07, -0.36], [0.8, -0.3, 1.92]]}, {"site": "O1", "mean": -1.84, "tensor": [[-1.71, -0.65, -0.22], [-0.73, -1.95, -0.59], [-0.23, -0.6, -1.87]]}, {"site": "O2", "mean": -1.88, "tensor": [[-1.97, 0.42, -0.37], [0.42, -1.77, 0.34], [-0.32, 0.3, -1.89]]}, {"site": "O3", "mean": -1.91, "tensor": [[-1.55, 0.01, -0.38], [0.04, -2.62, -0.55], [-0.39, -0.57, -1.56]]}]}, "measured": ["Measured: refractive index 1.725 (at 589 nm, least principal value).", "Measured: refractive index 1.8 (at 589 nm, greatest principal value)."], "ground_state": {"method": "r²SCAN", "program": "our DFT code", "energy_above_hull_meV_per_atom": 11, "magnetic_order_without_4f_moments": "none"}, "notes_on_the_results": {"notes": ["The remaining notes are on the crystal's structure and ground state.", "The crystal lies 11 meV per atom above another structure of this formula, one from the Materials Project in space group Pnma."]}, "run_times": {"this_property": ["Our DFT code, HSE06 single point (20 atoms, 16 k-points): 30 s on 16 vCPUs (AMD EPYC).", "Our DFT code, HSE06 DFPT permittivity and Born charges with their ground state (20 atoms, 16 k-points): 3.5 min on 16 vCPUs (AMD EPYC).", "Together these used 65 vCPU-minutes."]}}